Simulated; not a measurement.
{"material": "monolayer InSe on Cu(100)", "family": "contacts to monolayer semiconductors", "design": {"channel": "InSe", "contact": "Cu", "face": "(100)"}, "system": "monolayer InSe on Cu(100)", "channel": "InSe", "contact": "Cu", "contact_structure": "fcc", "contact_face": "(100)", "method": "One unstrained sheet on a slab of the contact, relaxed in r²SCAN+rVV10 by our DFT code, with 0.1 eV of Gaussian smearing, from a structure that the learned potential PET-MAD had chosen and relaxed. The Fermi level and the electrostatic potential are from r²SCAN+rVV10 single points in our DFT code. The work of separation is from r²SCAN+rVV10 single points on the whole and its two parts, in our DFT code. The free sheet's HSE06 band edges, from our DFT code, with corrections for spin–orbit coupling and the k-mesh from r²SCAN+rVV10 in VASP 6.6.1 (our patched build), are placed by the electrostatic potential at the sheet's innermost atoms. The values are the cells' weighted mean. The sheet can shift the work function even of this contact's underside, so that is taken from a single point on each bare slab, with the contact's atoms left in place, in r²SCAN+rVV10 in our DFT code. The change in the vacuum level is counted from that bare underside too, so it includes any change that the sheet makes by moving the contact's top atoms.", "check_against_measurements": {"summary": "Against published spectra of 18 monolayers on clean conductors (such as those of Bruix et al.), hole barriers were 0.20 eV off (root mean square, and 0.64 at worst), and the change from one channel to another 0.13 eV off, while three monolayer transistors' electron barriers (Xing et al. and Liu et al.) were 0.16 to 0.63 eV under the calculated ones. The change from one contact to another is much less sure: in those spectra it was 0.23 eV off, no better than predicting no change (0.20), and in devices, mostly of thicker flakes that were calculated as one sheet, it was 0.34 eV off against 0.42, a gain that rests on one laboratory's series, with only 5 of 14 large calculated changes measured at half their size or more. One more measured contact gave no result, as its relaxation didn't settle. A later comparison, with one spectrum each of MoSSe, WSSe, PtTe₂, phosphorene, arsenene and PbI₂ (such as that of Sakano et al.), was worse: their hole barriers were 0.38 eV off (0.73 for phosphorene), and a change of channel 0.41 eV, against 0.73 for predicting none. Beyond those, only the dichalcogenides of Mo and W, PtSe₂, InSe and GaSe were compared. The other properties, the metallic compounds and most of the other contacts weren't.", "properties": {"electron barrier": {"bar": "missed, with an error of 0.23 eV in a change of contact in spectra, against 0.20 for predicting no change, though it met the bar in devices and, over all the spectra, for a change of channel", "least_change_taken_as_resolved": "0.45 eV"}, "hole barrier": {"bar": "missed, with an error of 0.23 eV in a change of contact in spectra, against 0.20 for predicting no change, though it met the bar in devices and, over all the spectra, for a change of channel", "least_change_taken_as_resolved": "0.45 eV"}}, "failed": {"a barrier's change between two contacts, against spectra": "an error in a change of 0.23 eV, against a bar of 0.40 and 0.20 for predicting no change, though it beat that against devices"}}, "limits": "This is an ideal, clean and static contact to an undoped sheet, unlike a metal that is evaporated straight onto one. The free sheet's edges are moved rigidly, which leaves out the contact's screening of the gap and the mixing of their states. Barriers read from transistors can be far lower. Only pure Fe, Co and Ni have spin, and no charge density wave is looked for, though a contact's free top layer can relax into one. A thin slab's work function and the change in its vacuum level swing with its thickness, and the sheet can settle differently on each slab. Here the two slabs' changes are 0.07 eV apart (1.5% of the work function).", "caution": "Some of these results are doubtful; see the notes after them.", "definitions": "The electron barrier is the sheet's conduction edge less the Fermi level, and the hole barrier the Fermi level less its valence edge. The spacing is between the two facing planes of atoms. The work of separation parts the two without letting either relax.", "free_sheet": {"structure": "GaSe type", "lattice_A": [4.007, 4.007], "ionisation_energy_eV": 6.473, "electron_affinity_eV": 4.061}, "values": {"electron_barrier_eV": 0.249, "hole_barrier_eV": 2.163, "work_function_of_slab_underside_eV": 4.563, "vacuum_level_change_on_adding_sheet_eV": -0.17, "rigid_work_of_separation_J_per_m2": 0.861, "spacing_between_outer_planes_A": 2.283}, "cells": [{"contact_thickness": "5 planes", "contact_strains": [0.0314, -0.0076], "area_A2": 97.34, "weight": 0.5, "values": {"electron_barrier_eV": 0.237, "hole_barrier_eV": 2.175, "work_function_of_slab_underside_eV": 4.515, "vacuum_level_change_on_adding_sheet_eV": -0.135, "rigid_work_of_separation_J_per_m2": 0.841, "spacing_between_outer_planes_A": 2.297}, "largest_force_eV_per_A": 0.038, "structure_from_learned_potential": {"cell_A": [[-2.004, 10.411, 0.0], [-8.014, -6.941, 0.0], [0.0, 0.0, 28.833]], "symbols": ["In", "In", "Se", "Se", "In", "In", "Se", "Se", "In", "In", "Se", "Se", "In", "In", "Se", "Se", "In", "In", "Se", "Se", "In", "In", "Se", "Se", "In", "In", "Se", "Se", "Cu", "Cu", "Cu", "Cu", "Cu", "Cu", "Cu", "Cu", "Cu", "Cu", "Cu", "Cu", "Cu", "Cu", "Cu", "Cu", "Cu", "Cu", "Cu", "Cu", "Cu", "Cu", "Cu", "Cu", "Cu", "Cu", "Cu", "Cu", "Cu", "Cu", "Cu", "Cu", "Cu", "Cu", "Cu", "Cu", "Cu", "Cu", "Cu", "Cu", "Cu", "Cu", "Cu", "Cu", "Cu", "Cu", "Cu", "Cu", "Cu", "Cu", "Cu", "Cu", "Cu", "Cu", "Cu", "Cu", "Cu", "Cu", "Cu", "Cu", "Cu", "Cu", "Cu", "Cu", "Cu", "Cu", "Cu", "Cu", "Cu", "Cu", "Cu", "Cu", "Cu", "Cu", "Cu"], "positions_A": [[-11.868, 1.869, 20.458], [-11.888, 1.811, 17.616], [-11.833, 4.164, 21.774], [-11.8, 4.179, 16.346], [-13.844, 5.36, 20.552], [-13.781, 5.33, 17.738], [-13.864, 7.664, 21.834], [-13.821, 7.586, 16.266], [-9.829, 5.351, 20.509], [-9.762, 5.332, 17.667], [-9.85, 7.645, 21.832], [-9.875, 7.655, 16.295], [-11.854, 8.793, 20.545], [-11.863, 8.73, 17.728], [-11.862, 11.141, 21.751], [-11.842, 11.03, 16.341], [-5.824, 5.332, 20.48], [-5.831, 5.261, 17.638], [-5.832, 7.647, 21.766], [-5.872, 7.573, 16.234], [-7.861, 8.793, 20.527], [-7.831, 8.709, 17.704], [-7.858, 11.124, 21.773], [-7.786, 11.073, 16.448], [-9.852, 12.298, 20.483], [-9.857, 12.271, 17.655], [-9.829, 14.596, 21.779], [-9.808, 14.554, 16.177], [-0.011, 0.004, 13.97], [-0.656, 3.473, 14.008], [-2.137, 1.39, 14.015], [-3.595, -0.69, 13.962], [-5.066, -2.766, 14.0], [-6.538, -4.862, 13.993], [-1.33, 6.94, 14.015], [-2.818, 4.853, 14.002], [-4.278, 2.787, 14.004], [-5.741, 0.689, 14.034], [-7.216, -1.395, 14.003], [-3.448, 8.323, 13.98], [-4.944, 6.26, 13.994], [-6.419, 4.156, 13.995], [-7.882, 2.08, 13.968], [-8.215, 3.817, 12.266], [-6.879, -3.123, 12.266], [-0.334, 1.735, 12.266], [-1.803, -0.347, 12.266], [-3.272, -2.429, 12.266], [-6.745, 5.9, 12.266], [-7.547, 0.347, 12.266], [-1.002, 5.205, 12.266], [-2.471, 3.123, 12.266], [-3.94, 1.041, 12.266], [-5.41, -1.041, 12.266], [-9.684, 1.735, 12.266], [-3.139, 6.594, 12.266], [-4.608, 4.511, 12.266], [-6.078, 2.429, 12.266], [-6.411, 4.164, 10.493], [-5.076, -2.776, 10.493], [-6.545, -4.858, 10.493], [-10.018, 3.47, 10.493], [-3.473, 8.329, 10.493], [-4.942, 6.246, 10.493], [-5.744, 0.694, 10.493], [-7.213, -1.388, 10.493], [-8.682, -3.47, 10.493], [-2.137, 1.388, 10.493], [-3.606, -0.694, 10.493], [-7.881, 2.082, 10.493], [-9.35, 0.0, 10.493], [-2.805, 4.858, 10.493], [-4.274, 2.776, 10.493], [-4.608, 4.511, 8.71], [-3.272, -2.429, 8.71], [-6.745, 5.9, 8.71], [-8.215, 3.817, 8.71], [-9.684, 1.735, 8.71], [-3.139, 6.594, 8.71], [-3.94, 1.041, 8.71], [-5.41, -1.041, 8.71], [-6.879, -3.123, 8.71], [-8.348, -5.205, 8.71], [-1.803, -0.347, 8.71], [-6.078, 2.429, 8.71], [-7.547, 0.347, 8.71], [-9.016, -1.735, 8.71], [-2.471, 3.123, 8.71], [-2.805, 4.858, 7.0], [-3.473, 8.329, 7.0], [-4.942, 6.246, 7.0], [-6.411, 4.164, 7.0], [-7.881, 2.082, 7.0], [-1.336, 6.941, 7.0], [-2.137, 1.388, 7.0], [-3.606, -0.694, 7.0], [-5.076, -2.776, 7.0], [-6.545, -4.858, 7.0], [0.0, 0.0, 7.0], [-4.274, 2.776, 7.0], [-5.744, 0.694, 7.0], [-7.213, -1.388, 7.0], [-0.668, 3.47, 7.0]]}, "structure_after_dft": {"cell_A": [[-2.004, 10.411, 0.0], [-8.014, -6.941, 0.0], [0.0, 0.0, 28.833]], "symbols": ["In", "In", "Se", "Se", "In", "In", "Se", "Se", "In", "In", "Se", "Se", "In", "In", "Se", "Se", "In", "In", "Se", "Se", "In", "In", "Se", "Se", "In", "In", "Se", "Se", "Cu", "Cu", "Cu", "Cu", "Cu", "Cu", "Cu", "Cu", "Cu", "Cu", "Cu", "Cu", "Cu", "Cu", "Cu", "Cu", "Cu", "Cu", "Cu", "Cu", "Cu", "Cu", "Cu", "Cu", "Cu", "Cu", "Cu", "Cu", "Cu", "Cu", "Cu", "Cu", "Cu", "Cu", "Cu", "Cu", "Cu", "Cu", "Cu", "Cu", "Cu", "Cu", "Cu", "Cu", "Cu", "Cu", "Cu", "Cu", "Cu", "Cu", "Cu", "Cu", "Cu", "Cu", "Cu", "Cu", "Cu", "Cu", "Cu", "Cu", "Cu", "Cu", "Cu", "Cu", "Cu", "Cu", "Cu", "Cu", "Cu", "Cu", "Cu", "Cu", "Cu", "Cu", "Cu"], "positions_A": [[-11.857, 1.84, 20.426], [-11.871, 1.829, 17.613], [-11.828, 4.138, 21.73], [-11.81, 4.201, 16.35], [-13.841, 5.331, 20.511], [-13.79, 5.375, 17.722], [-13.853, 7.634, 21.792], [-13.857, 7.629, 16.246], [-9.82, 5.316, 20.475], [-9.764, 5.358, 17.664], [-9.841, 7.615, 21.778], [-9.875, 7.668, 16.271], [-11.848, 8.764, 20.501], [-11.871, 8.747, 17.706], [-11.856, 11.109, 21.715], [-11.82, 11.061, 16.336], [-5.816, 5.3, 20.448], [-5.877, 5.305, 17.627], [-5.826, 7.62, 21.722], [-5.846, 7.612, 16.194], [-7.853, 8.769, 20.482], [-7.822, 8.721, 17.683], [-7.846, 11.094, 21.737], [-7.79, 11.094, 16.438], [-9.842, 12.272, 20.461], [-9.838, 12.305, 17.657], [-9.823, 14.572, 21.752], [-9.836, 14.57, 16.139], [-0.002, -0.001, 13.962], [-0.669, 3.466, 13.995], [-2.133, 1.386, 14.009], [-3.605, -0.69, 13.963], [-5.081, -2.77, 13.98], [-6.539, -4.858, 13.98], [-1.336, 6.944, 14.004], [-2.813, 4.861, 13.996], [-4.278, 2.775, 13.998], [-5.746, 0.692, 14.025], [-7.221, -1.387, 13.996], [-3.467, 8.332, 13.959], [-4.939, 6.255, 13.978], [-6.407, 4.154, 13.977], [-7.882, 2.08, 13.96], [-8.215, 3.817, 12.261], [-6.879, -3.123, 12.261], [-0.334, 1.735, 12.261], [-1.803, -0.347, 12.261], [-3.272, -2.429, 12.261], [-6.745, 5.9, 12.261], [-7.547, 0.347, 12.261], [-1.002, 5.205, 12.261], [-2.471, 3.123, 12.261], [-3.94, 1.041, 12.261], [-5.41, -1.041, 12.261], [-9.684, 1.735, 12.261], [-3.139, 6.594, 12.261], [-4.608, 4.511, 12.261], [-6.078, 2.429, 12.261], [-6.411, 4.164, 10.495], [-5.076, -2.776, 10.495], [-6.545, -4.858, 10.495], [-10.018, 3.47, 10.495], [-3.473, 8.329, 10.495], [-4.942, 6.246, 10.495], [-5.744, 0.694, 10.495], [-7.213, -1.388, 10.495], [-8.682, -3.47, 10.495], [-2.137, 1.388, 10.495], [-3.606, -0.694, 10.495], [-7.881, 2.082, 10.495], [-9.35, 0.0, 10.495], [-2.805, 4.858, 10.495], [-4.274, 2.776, 10.495], [-4.608, 4.511, 8.734], [-3.272, -2.429, 8.734], [-6.745, 5.9, 8.734], [-8.215, 3.817, 8.734], [-9.684, 1.735, 8.734], [-3.139, 6.594, 8.734], [-3.94, 1.041, 8.734], [-5.41, -1.041, 8.734], [-6.879, -3.123, 8.734], [-8.348, -5.205, 8.734], [-1.803, -0.347, 8.734], [-6.078, 2.429, 8.734], [-7.547, 0.347, 8.734], [-9.016, -1.735, 8.734], [-2.471, 3.123, 8.734], [-2.805, 4.858, 7.032], [-3.473, 8.329, 7.032], [-4.942, 6.246, 7.032], [-6.411, 4.164, 7.032], [-7.881, 2.082, 7.032], [-1.336, 6.941, 7.032], [-2.137, 1.388, 7.032], [-3.606, -0.694, 7.032], [-5.076, -2.776, 7.032], [-6.545, -4.858, 7.032], [0.0, 0.0, 7.032], [-4.274, 2.776, 7.032], [-5.744, 0.694, 7.032], [-7.213, -1.388, 7.032], [-0.668, 3.47, 7.032]]}}, {"contact_thickness": "6 planes", "contact_strains": [0.0314, -0.0076], "area_A2": 97.34, "weight": 0.5, "values": {"electron_barrier_eV": 0.262, "hole_barrier_eV": 2.15, "work_function_of_slab_underside_eV": 4.612, "vacuum_level_change_on_adding_sheet_eV": -0.206, "rigid_work_of_separation_J_per_m2": 0.881, "spacing_between_outer_planes_A": 2.269}, "largest_force_eV_per_A": 0.025, "structure_from_learned_potential": {"cell_A": [[-2.004, 10.411, 0.0], [-8.014, -6.941, 0.0], [0.0, 0.0, 30.606]], "symbols": ["In", "In", "Se", "Se", "In", "In", "Se", "Se", "In", "In", "Se", "Se", "In", "In", "Se", "Se", "In", "In", "Se", "Se", "In", "In", "Se", "Se", "In", "In", "Se", "Se", "Cu", "Cu", "Cu", "Cu", "Cu", "Cu", "Cu", "Cu", "Cu", "Cu", "Cu", "Cu", "Cu", "Cu", "Cu", "Cu", "Cu", "Cu", "Cu", "Cu", "Cu", "Cu", "Cu", "Cu", "Cu", "Cu", "Cu", "Cu", "Cu", "Cu", "Cu", "Cu", "Cu", "Cu", "Cu", "Cu", "Cu", "Cu", "Cu", "Cu", "Cu", "Cu", "Cu", "Cu", "Cu", "Cu", "Cu", "Cu", "Cu", "Cu", "Cu", "Cu", "Cu", "Cu", "Cu", "Cu", "Cu", "Cu", "Cu", "Cu", "Cu", "Cu", "Cu", "Cu", "Cu", "Cu", "Cu", "Cu", "Cu", "Cu", "Cu", "Cu", "Cu", "Cu", "Cu", "Cu", "Cu", "Cu", "Cu", "Cu", "Cu", "Cu", "Cu", "Cu", "Cu", "Cu", "Cu", "Cu", "Cu", "Cu"], "positions_A": [[-11.866, 1.868, 22.231], [-11.886, 1.808, 19.388], [-11.832, 4.163, 23.546], [-11.801, 4.175, 18.119], [-13.844, 5.357, 22.323], [-13.783, 5.326, 19.51], [-13.864, 7.661, 23.606], [-13.821, 7.583, 18.041], [-9.828, 5.348, 22.281], [-9.763, 5.326, 19.44], [-9.849, 7.642, 23.605], [-9.875, 7.65, 18.072], [-11.853, 8.79, 22.319], [-11.862, 8.726, 19.502], [-11.861, 11.138, 23.525], [-11.839, 11.026, 18.116], [-5.823, 5.33, 22.253], [-5.83, 5.258, 19.412], [-5.831, 7.644, 23.539], [-5.871, 7.569, 18.009], [-7.86, 8.791, 22.3], [-7.831, 8.706, 19.477], [-7.857, 11.121, 23.547], [-7.787, 11.069, 18.22], [-9.851, 12.296, 22.258], [-9.855, 12.268, 19.43], [-9.829, 14.594, 23.552], [-9.808, 14.551, 17.954], [-0.011, 0.004, 15.741], [-0.656, 3.473, 15.781], [-2.138, 1.39, 15.788], [-3.596, -0.69, 15.733], [-5.066, -2.766, 15.774], [-6.539, -4.862, 15.764], [-1.331, 6.939, 15.788], [-2.819, 4.852, 15.774], [-4.279, 2.787, 15.777], [-5.741, 0.689, 15.806], [-7.216, -1.396, 15.773], [-3.449, 8.322, 15.75], [-4.944, 6.259, 15.764], [-6.42, 4.155, 15.766], [-7.883, 2.079, 15.737], [-8.215, 3.817, 14.034], [-6.879, -3.123, 14.034], [-0.334, 1.735, 14.034], [-1.803, -0.347, 14.034], [-3.272, -2.429, 14.034], [-6.745, 5.9, 14.034], [-7.547, 0.347, 14.034], [-1.002, 5.205, 14.034], [-2.471, 3.123, 14.034], [-3.94, 1.041, 14.034], [-5.41, -1.041, 14.034], [-9.684, 1.735, 14.034], [-3.139, 6.594, 14.034], [-4.608, 4.511, 14.034], [-6.078, 2.429, 14.034], [-6.411, 4.164, 12.263], [-5.076, -2.776, 12.263], [-6.545, -4.858, 12.263], [-10.018, 3.47, 12.263], [-3.473, 8.329, 12.263], [-4.942, 6.246, 12.263], [-5.744, 0.694, 12.263], [-7.213, -1.388, 12.263], [-8.682, -3.47, 12.263], [-2.137, 1.388, 12.263], [-3.606, -0.694, 12.263], [-7.881, 2.082, 12.263], [-9.35, 0.0, 12.263], [-2.805, 4.858, 12.263], [-4.274, 2.776, 12.263], [-4.608, 4.511, 10.495], [-3.272, -2.429, 10.495], [-6.745, 5.9, 10.495], [-8.215, 3.817, 10.495], [-9.684, 1.735, 10.495], [-3.139, 6.594, 10.495], [-3.94, 1.041, 10.495], [-5.41, -1.041, 10.495], [-6.879, -3.123, 10.495], [-8.348, -5.205, 10.495], [-1.803, -0.347, 10.495], [-6.078, 2.429, 10.495], [-7.547, 0.347, 10.495], [-9.016, -1.735, 10.495], [-2.471, 3.123, 10.495], [-2.805, 4.858, 8.713], [-3.473, 8.329, 8.713], [-4.942, 6.246, 8.713], [-6.411, 4.164, 8.713], [-7.881, 2.082, 8.713], [-1.336, 6.941, 8.713], [-2.137, 1.388, 8.713], [-3.606, -0.694, 8.713], [-5.076, -2.776, 8.713], [-6.545, -4.858, 8.713], [0.0, 0.0, 8.713], [-4.274, 2.776, 8.713], [-5.744, 0.694, 8.713], [-7.213, -1.388, 8.713], [-0.668, 3.47, 8.713], [-9.016, -1.735, 7.0], [-9.684, 1.735, 7.0], [-3.139, 6.594, 7.0], [-4.608, 4.511, 7.0], [-6.078, 2.429, 7.0], [-7.547, 0.347, 7.0], [-8.348, -5.205, 7.0], [-1.803, -0.347, 7.0], [-3.272, -2.429, 7.0], [-6.745, 5.9, 7.0], [-8.215, 3.817, 7.0], [-2.471, 3.123, 7.0], [-3.94, 1.041, 7.0], [-5.41, -1.041, 7.0], [-6.879, -3.123, 7.0]]}, "structure_after_dft": {"cell_A": [[-2.004, 10.411, 0.0], [-8.014, -6.941, 0.0], [0.0, 0.0, 30.606]], "symbols": ["In", "In", "Se", "Se", "In", "In", "Se", "Se", "In", "In", "Se", "Se", "In", "In", "Se", "Se", "In", "In", "Se", "Se", "In", "In", "Se", "Se", "In", "In", "Se", "Se", "Cu", "Cu", "Cu", "Cu", "Cu", "Cu", "Cu", "Cu", "Cu", "Cu", "Cu", "Cu", "Cu", "Cu", "Cu", "Cu", "Cu", "Cu", "Cu", "Cu", "Cu", "Cu", "Cu", "Cu", "Cu", "Cu", "Cu", "Cu", "Cu", "Cu", "Cu", "Cu", "Cu", "Cu", "Cu", "Cu", "Cu", "Cu", "Cu", "Cu", "Cu", "Cu", "Cu", "Cu", "Cu", "Cu", "Cu", "Cu", "Cu", "Cu", "Cu", "Cu", "Cu", "Cu", "Cu", "Cu", "Cu", "Cu", "Cu", "Cu", "Cu", "Cu", "Cu", "Cu", "Cu", "Cu", "Cu", "Cu", "Cu", "Cu", "Cu", "Cu", "Cu", "Cu", "Cu", "Cu", "Cu", "Cu", "Cu", "Cu", "Cu", "Cu", "Cu", "Cu", "Cu", "Cu", "Cu", "Cu", "Cu", "Cu"], "positions_A": [[-11.848, 1.846, 22.194], [-11.872, 1.82, 19.379], [-11.823, 4.147, 23.494], [-11.805, 4.19, 18.096], [-13.834, 5.335, 22.266], [-13.785, 5.366, 19.473], [-13.846, 7.64, 23.542], [-13.861, 7.618, 17.982], [-9.815, 5.32, 22.232], [-9.753, 5.349, 19.416], [-9.834, 7.624, 23.529], [-9.865, 7.661, 18.003], [-11.841, 8.77, 22.251], [-11.868, 8.732, 19.452], [-11.847, 11.111, 23.477], [-11.82, 11.053, 18.09], [-5.81, 5.306, 22.198], [-5.893, 5.297, 19.372], [-5.821, 7.623, 23.482], [-5.828, 7.603, 17.918], [-7.842, 8.777, 22.238], [-7.806, 8.703, 19.432], [-7.837, 11.101, 23.498], [-7.788, 11.084, 18.186], [-9.834, 12.275, 22.224], [-9.837, 12.295, 19.418], [-9.816, 14.578, 23.508], [-9.846, 14.544, 17.86], [-0.005, 0.001, 15.73], [-0.674, 3.463, 15.758], [-2.136, 1.382, 15.771], [-3.606, -0.69, 15.73], [-5.084, -2.774, 15.741], [-6.542, -4.859, 15.743], [-1.333, 6.947, 15.769], [-2.809, 4.863, 15.761], [-4.277, 2.775, 15.764], [-5.744, 0.692, 15.787], [-7.221, -1.386, 15.763], [-3.464, 8.328, 15.726], [-4.938, 6.259, 15.746], [-6.403, 4.158, 15.74], [-7.881, 2.081, 15.727], [-8.215, 3.817, 14.022], [-6.879, -3.123, 14.022], [-0.334, 1.735, 14.022], [-1.803, -0.347, 14.022], [-3.272, -2.429, 14.022], [-6.745, 5.9, 14.022], [-7.547, 0.347, 14.022], [-1.002, 5.205, 14.022], [-2.471, 3.123, 14.022], [-3.94, 1.041, 14.022], [-5.41, -1.041, 14.022], [-9.684, 1.735, 14.022], [-3.139, 6.594, 14.022], [-4.608, 4.511, 14.022], [-6.078, 2.429, 14.022], [-6.411, 4.164, 12.264], [-5.076, -2.776, 12.264], [-6.545, -4.858, 12.264], [-10.018, 3.47, 12.264], [-3.473, 8.329, 12.264], [-4.942, 6.246, 12.264], [-5.744, 0.694, 12.264], [-7.213, -1.388, 12.264], [-8.682, -3.47, 12.264], [-2.137, 1.388, 12.264], [-3.606, -0.694, 12.264], [-7.881, 2.082, 12.264], [-9.35, 0.0, 12.264], [-2.805, 4.858, 12.264], [-4.274, 2.776, 12.264], [-4.608, 4.511, 10.515], [-3.272, -2.429, 10.515], [-6.745, 5.9, 10.515], [-8.215, 3.817, 10.515], [-9.684, 1.735, 10.515], [-3.139, 6.594, 10.515], [-3.94, 1.041, 10.515], [-5.41, -1.041, 10.515], [-6.879, -3.123, 10.515], [-8.348, -5.205, 10.515], [-1.803, -0.347, 10.515], [-6.078, 2.429, 10.515], [-7.547, 0.347, 10.515], [-9.016, -1.735, 10.515], [-2.471, 3.123, 10.515], [-2.805, 4.858, 8.756], [-3.473, 8.329, 8.756], [-4.942, 6.246, 8.756], [-6.411, 4.164, 8.756], [-7.881, 2.082, 8.756], [-1.336, 6.941, 8.756], [-2.137, 1.388, 8.756], [-3.606, -0.694, 8.756], [-5.076, -2.776, 8.756], [-6.545, -4.858, 8.756], [0.0, 0.0, 8.756], [-4.274, 2.776, 8.756], [-5.744, 0.694, 8.756], [-7.213, -1.388, 8.756], [-0.668, 3.47, 8.756], [-9.016, -1.735, 7.051], [-9.684, 1.735, 7.051], [-3.139, 6.594, 7.051], [-4.608, 4.511, 7.051], [-6.078, 2.429, 7.051], [-7.547, 0.347, 7.051], [-8.348, -5.205, 7.051], [-1.803, -0.347, 7.051], [-3.272, -2.429, 7.051], [-6.745, 5.9, 7.051], [-8.215, 3.817, 7.051], [-2.471, 3.123, 7.051], [-3.94, 1.041, 7.051], [-5.41, -1.041, 7.051], [-6.879, -3.123, 7.051]]}}], "notes_on_the_results": {"notes": ["some of the sheet's atoms lie about a bond's length from the contact's, so mixed states may lie in its gap"]}, "run_times": ["starting structure from the learned potential PET-MAD, 2 runs (103 to 118 atoms): 76 to 79 s each on 16 vCPUs (AMD EPYC).", "r²SCAN+rVV10 relaxation in our DFT code, 2 runs (103 to 118 atoms): 223 to 794 s each on 60 vCPUs (AMD EPYC).", "r²SCAN+rVV10 single point in our DFT code, 2 runs (103 to 118 atoms): 390 to 594 s each on 60 vCPUs (AMD EPYC).", "r²SCAN+rVV10 single points on the whole and its two parts in our DFT code, 2 runs (103 to 118 atoms): 310 to 356 s each on 60 vCPUs (AMD EPYC).", "single point in r²SCAN+rVV10, in our DFT code, 2 runs (75 to 90 atoms): 87 to 144 s each on 16 vCPUs (AMD EPYC)."]}